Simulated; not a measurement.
{"formula": "AgAlSnS4", "space_group": "I-4", "property": "spin–orbit splittings at the band edges", "method": {"name": "r²SCAN with spin–orbit coupling", "program": "dft", "known_error": "In our tests on 11 semiconductors with no atom heavier than tellurium, r²SCAN's split-off energies were typically 5% under the measured ones (in Carrier and Wei, arXiv:cond-mat/0403409), while its gaps are usually too narrow, and its spin splittings have had only one test against measurement (Sakano et al., arXiv:1205.3005)."}, "notes": ["The bands, and so the gap, were made self-consistent with spin–orbit coupling, with no atom moved.", "Coordinates of k are in the reciprocal axes of the conventional cell.", "The remaining notes are on the crystal's structure and ground state.", "r²SCAN puts Cu's and Ag's filled d levels too high, so such a compound's gap is typically 0.6 to 1.1 eV too narrow, and can close."], "structure": {"cell": {"a": 5.787, "c": 10.107}, "sites": [["Ag", "2a", 0, 0, 0], ["Al", "2c", 0, 0.5, 0.25], ["Sn", "2b", 0, 0, 0.5], ["S", "8g", 0.2292, 0.2493, 0.3603]], "relaxed_in": "r²SCAN", "starting_structure": "a calculated one, made by putting other elements into a structure from the Materials Project or the Crystallography Open Database and relaxing it with the learned potential PET-OMat"}, "values": {"r²SCAN_gap_without_the_coupling_eV": 2.04, "r²SCAN_gap_with_the_coupling_eV": 2.02, "valence_top_at": "near k = (0.08, 0.33, 1)", "conduction_bottom_at": "Γ", "valence_spin_splitting_meV": 23, "conduction_spin_splitting_meV": 0, "conduction_spin_splitting_coefficient_α_eV_Å": "under 0.05"}, "ground_state": {"method": "r²SCAN", "program": "dft", "energy_above_hull_meV_per_atom": 28, "magnetic_order": "none"}, "notes_on_the_results": {"notes": ["Without the coupling, neither edge is a threefold level that lies clear of the other bands, so no split-off energy is given.", "Spins at the valence edge: the band's two branches lie 23 meV apart. The edge is a valley away from the k-points at which time reversal makes them meet, so it has no linear coefficient. Of such points the band comes nearest to the edge at the zone-boundary point k = (0.5, 0.5, 0), 104 meV lower, near which its branches part by 2αk, with α of 0.11 eV Å along [1 −1 0], under 0.05 along [0 0 1], and next to nothing at right angles to both.", "Spins at the conduction edge: the band's two branches lie within 1 meV of each other. Near Γ they have no splitting that is linear in k, or one with a coefficient under 0.05 eV Å. The fit gives about 0.043, which is too small to be resolved here."]}, "run_times": {"this_property": ["r²SCAN+SOC single point with band energies (7 atoms, 4×4×4 k-mesh, with a search for the band edges over many further k-points): 13 s on 16 vCPUs (AMD EPYC)."]}}